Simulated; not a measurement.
{"formula": "Y4ZrRh5", "space_group": "P4/mmm", "property": "relaxed structure and formation energy", "method": {"name": "r²SCAN", "program": "dft", "known_error": "On alloys and other crystals with few anions or none in our tests, it missed measured formation enthalpies by 0.05 eV per atom and volumes by 1.5% on average. Its competing phases and elements may have used any of our builds. Put on one zero, their energies agreed within 0.13 meV per atom in nine of ten, but about one magnetic run in fifty ended in another state."}, "notes": ["A learned potential took the relaxation's first steps, and DFT finished it. No distortion of lower symmetry was looked for, except any that an order of spins or orbitals brings, so the crystal may be unstable against one.", "The hull is built from a list of measured and predicted phases of these elements, in the same method. Most of those were relaxed by a learned potential and then loosely by DFT, which in a few left the potential's cell as it was.", "In our tests the cohesive energies of 22 transition metals missed by 0.4 eV per atom on average, and a compound carries its elements' errors in proportion.", "The states at the Fermi level are averaged over about 0.1 eV.", "A label such as Y1 counts that element's sites, in the structure's order.", "The formation energy is relative to hcp Y (ferromagnetic in r²SCAN, unlike the real metal; the moments lower that metal by about 40 meV per Y atom), ω-Zr (lower in r²SCAN than its usual form) and fcc Rh.", "Our list of phases has no other structure of this formula, so none was compared."], "values": {"formation_energy_eV_per_atom": -0.867, "energy_above_hull_meV_per_atom": 7, "cohesive_energy_eV_per_atom": 5.8, "band_gap_eV": 0.0, "states_at_fermi_level_per_eV_per_atom": 0.51, "unenhanced_sommerfeld_coefficient_mJ_per_K2_per_mol_of_atoms": 1.21, "density_g_per_cm3": 8.18, "volume_Å3_per_atom": 19.52, "magnetic_order": "none", "dimensions_of_bonding": 3, "is_polar": false, "nearest_neighbours_Å": {"Zr–Rh": 2.82, "Y–Rh": 2.93}, "neighbours": {"Y1": "8 Rh (4 at 2.93 and 4 at 3.04 Å), 5 Y (4 at 3.37 and 1 at 3.47 Å) and 1 Zr at 3.40 Å", "Y2": "8 Rh (4 at 2.95 and 4 at 2.96 Å) and 6 Y (4 at 3.37, 1 at 3.47 and 1 at 3.48 Å)", "Zr": "8 Rh at 2.82 Å, 4 Zr at 3.37 Å and 2 Y at 3.40 Å", "Rh1": "8 Y at 2.95 Å and 4 Rh at 3.37 Å", "Rh2": "4 Zr at 2.82 Å, 5 Rh (1 at 3.02 and 4 at 3.37 Å) and 4 Y at 3.04 Å", "Rh3": "8 Y (4 at 2.93 and 4 at 2.96 Å) and 4 Rh at 3.37 Å"}, "lowest_mixture_of_other_formulas": [{"formula": "YRh", "space_group": "Pm-3m", "share_of_atoms": 0.8, "formation_energy_eV_per_atom": -0.874, "structure_is_from": "the Materials Project"}, {"formula": "ZrRh", "space_group": "Pnma", "share_of_atoms": 0.2, "formation_energy_eV_per_atom": -0.871, "structure_is_from": "the Materials Project"}], "energy_above_that_mixture_meV_per_atom": 7}, "structure": {"cell": {"a": 3.367, "c": 17.219}, "sites": [["Y", "2g", 0, 0, 0.1975], ["Y", "2g", 0, 0, 0.399], ["Zr", "1a", 0, 0, 0], ["Rh", "1d", 0.5, 0.5, 0.5], ["Rh", "2h", 0.5, 0.5, 0.0876], ["Rh", "2h", 0.5, 0.5, 0.2965]], "relaxed_in": "r²SCAN", "before_relaxation": {"source": "a calculated one from the Alexandria database", "space_group": "P4/mmm", "cell": {"a": 3.374, "c": 17.458}, "sites": [["Y", "2g", 0, 0, 0.1967], ["Y", "2g", 0, 0, 0.3987], ["Zr", "1a", 0, 0, 0], ["Rh", "1d", 0.5, 0.5, 0.5], ["Rh", "2h", 0.5, 0.5, 0.088], ["Rh", "2h", 0.5, 0.5, 0.2965]]}}, "notes_on_the_results": {"notes": ["The relaxed crystal is itself among the listed phases, one from Alexandria.", "No lower state came from starting with parallel spins."]}, "run_times": {"relaxation_and_ground_state": ["The learned potential PET-MAD, first guess at the structure, which DFT may not use (10 atoms): 10 s on 4 vCPUs (Intel Xeon).", "r²SCAN single point, 5 runs (10 atoms): from 12 s to 40 s (both of those: 162 k-points, spin-polarised, light settings) on 4 vCPUs (Intel Xeon), summing to 2.1 min.", "r²SCAN relaxation, 2 runs (10 atoms): 9 s (484 k-points, 6 steps) and 18 s (256 k-points, 5 steps) on 16 vCPUs (AMD EPYC).", "r²SCAN single point with band energies (10 atoms, 256 k-points, bands at 141 k-points): 20 s on 4 vCPUs (Intel Xeon 6975P-C).", "Together these used 18 vCPU-minutes."]}}